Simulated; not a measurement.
{"formula": "MgAuSb", "space_group": "F-43m", "property": "Mössbauer parameters", "of": {"nucleus": "197Au"}, "method": {"name": "r²SCAN", "program": "dft", "known_error": "In our tests on ten salts, and no alloy, its splittings missed the measured ones by 0.4 mm/s on average, and by as much where they were small."}, "notes": ["The parameters are for atoms at rest. They are calculated with harder PAW data than usual. Velocities are for the γ ray of 77.3 keV.", "The line was fitted to shifts from −1.47 to +2.45 mm/s, so one outside that range may be further off.", "The values leave out spin–orbit coupling."], "structure": {"cell": {"a": 6.478}, "sites": [["Mg", "4a", 0, 0, 0], ["Au", "4c", 0.25, 0.25, 0.25], ["Sb", "4b", 0.5, 0.5, 0.5]], "relaxed_in": "r²SCAN", "starting_structure": "a calculated one, made by putting other elements into a structure from the Materials Project or the Crystallography Open Database and relaxing it with the learned potential PET-OMat"}, "values": {"sites": {"Au": {"isomer_shift_mm_per_s": null, "quadrupole_splitting_mm_per_s": 0}}}, "ground_state": {"method": "r²SCAN", "program": "dft", "energy_above_hull_meV_per_atom": 0, "magnetic_order": "none"}, "notes_on_the_results": {"notes": ["At Au the isomer shift comes out as +3.03 mm/s.", "By Löwdin's projections, Au's d orbitals hold 9.72 electrons. These counts move charge from anions to cations, so they compare only between sites with like neighbours, and to about 0.03 electron.", "The isomer shift is against a source in Pt, from the density at the nucleus by a straight line that is fitted to the measured shifts of 12 sites. It misses those by nearly a fifth of their range, so the shift isn't given as a value."]}, "run_times": {"this_property": ["r²SCAN single point with electric field gradients, 2 runs (3 atoms, 800 eV cutoff): 26 s (18×18×18 k-mesh) and 48 s (25×25×25 k-mesh) on 4 vCPUs (AMD EPYC).", "r²SCAN single point (3 atoms, 15×15×15 k-mesh): 11 s on 4 vCPUs (AMD EPYC).", "Together these used 5.7 vCPU-minutes."]}}